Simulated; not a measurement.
{"material": "amorphous Sc₀.₆Al₀.₄O₁.₅ on Si", "family": "amorphous insulators on silicon, germanium and other cubic channels", "design": {"channel": "Si", "host": "Sc", "guest": "Al", "share": 0.4, "nitrogen": 0}, "what": "one cell of amorphous Sc₀.₆Al₀.₄O₁.₅", "formula": "Al18Sc28O69", "method": "Quenched from the melt with the learned potential PET-MAD, which also gave the vibrations, and relaxed with its cell in r²SCAN (our DFT code). The gap with vibrations is from one snapshot, so its difference from the gap at rest is noisy. A gap is at Γ. It passes over one filled level for every 20 anions, and up to as many empty ones that are spread over fewer than ten atoms. The number of empty levels that are passed over is 2 in r²SCAN, 1 in HSE06, and in dielectric-dependent PBE0 1 at rest and 0 in the snapshot. So those four gaps may not all end on the same level. With no empty level passed over in each, and the same filled ones, the gaps would be 4.40, 5.71, 6.73 and 6.26 eV. Our DFT code is version 0.2.0, and VASP is version 6.6.1, in our patched build r10. PET-MAD gives forces in two ways, as the gradient of its energy and by a quicker direct prediction, which needn't agree with it. This cell was quenched with the gradient, and the glasses in the method's own check against measurements with the direct forces. The optical permittivity is from r²SCAN in VASP.", "check_against_measurements": {"summary": "This method failed its check, against internal photoemission from one group on 12 channels and photoemission from seven groups on silicon. Between channels, a change in the insulator's conduction edge over the channel's valence edge was 0.68 eV off (root mean square), where 0.5 was allowed and predicting no change gives 0.70. A change of insulator was 0.69 eV off for electrons, against 0.64, and 0.87 for holes, against 0.92. Without silica, both were about twice as far off as predicting no change. Against internal photoemission, the conduction edges of insulators other than silica lay 0.5 eV too low on silicon, on average, and 0.5 eV too high on germanium. Barriers for holes were 0.7 eV too high on average, and Al₂O₃'s and HfO₂'s on silicon 0.9 to 2.3 eV too high. Nine of the alloy channels weren't compared, SiGe among them. The channel's gap, which the barrier for electrons subtracts, is unchecked, as are the density, the permittivity and the bonds.", "properties": {}}, "caveats": ["By our own rule, a cell is partly crystallised if its cations' strongest Bragg peak is over half a perfect crystal's. Glassy ones have 0.15 to 0.4 of it, and some lie between.", "The hybrid's gaps of these glasses can miss those of real films by about 2 eV either way. Silica's is 9.9 eV against a measured 8.9 (Afanas'ev and Stesmans, 2000)."], "quench_ps": 14.1, "partly_crystallised": false, "density_g_cm3": 3.472, "optical_permittivity_zz": 3.651, "gap_ev": {"r2scan": 4.568, "hse06": 5.779, "dielectric_dependent_pbe0": 6.777, "dielectric_dependent_pbe0_with_vibrations": 6.263}, "cations": {"Al": {"anions_around": 4.444, "median_bond_angstrom": 1.798}, "Sc": {"anions_around": 6.036, "median_bond_angstrom": 2.127}}, "largest_force_left_ev_angstrom": 0.027, "structure_from_learned_potential": {"lattice_angstrom": [[11.12, 0.0, 0.0], [0.0, 11.12, 0.0], [0.0, 0.0, 11.12]], "sites_fractional": [["O", 0.8636, 0.2601, 0.3585], ["O", 0.9093, 0.8496, 0.6429], ["O", 0.9451, 0.6203, 0.5357], ["O", 0.5027, 0.4863, 0.6097], ["Al", 0.3279, 0.3538, 0.1393], ["O", 0.0641, 0.1576, 0.5635], ["O", 0.2556, 0.7992, 0.7922], ["Al", 0.2104, 0.7646, 0.4019], ["Sc", 0.4152, 0.9095, 0.3389], ["Al", 0.4769, 0.7581, 0.0348], ["O", 0.0577, 0.7208, 0.0669], ["Al", 0.4191, 0.1086, 0.6087], ["Sc", 0.193, 0.9455, 0.8677], ["O", 0.6553, 0.7681, 0.8411], ["Al", 0.9834, 0.0044, 0.6088], ["O", 0.5016, 0.8366, 0.1751], ["Al", 0.8805, 0.1409, 0.9553], ["Sc", 0.5177, 0.6415, 0.4636], ["Sc", 0.7955, 0.3896, 0.8359], ["Al", 0.5289, 0.8737, 0.7715], ["O", 0.1582, 0.3456, 0.7756], ["O", 0.8987, 0.5531, 0.0579], ["O", 0.8098, 0.7633, 0.1316], ["O", 0.462, 0.5114, 0.3476], ["Sc", 0.1516, 0.1744, 0.731], ["Sc", 0.1825, 0.0785, 0.4414], ["O", 0.7355, 0.1638, 0.8838], ["O", 0.5779, 0.8629, 0.4151], ["O", 0.8377, 0.3027, 0.0117], ["O", 0.4974, 0.1631, 0.9948], ["O", 0.0335, 0.1852, 0.9194], ["Al", 0.0141, 0.7235, 0.6321], ["O", 0.2366, 0.44, 0.4751], ["Sc", 0.2102, 0.6428, 0.1373], ["Sc", 0.9076, 0.2648, 0.5352], ["O", 0.8945, 0.7477, 0.9104], ["Sc", 0.9341, 0.8795, 0.0446], ["Sc", 0.0942, 0.3628, 0.9502], ["O", 0.5497, 0.1901, 0.643], ["O", 0.849, 0.0909, 0.6117], ["O", 0.6835, 0.194, 0.2036], ["O", 0.365, 0.7283, 0.443], ["O", 0.1592, 0.0717, 0.2588], ["O", 0.461, 0.4127, 0.0775], ["Al", 0.3248, 0.4379, 0.3498], ["Sc", 0.3237, 0.3958, 0.6623], ["O", 0.7907, 0.9889, 0.3353], ["O", 0.4539, 0.5766, 0.8515], ["O", 0.0438, 0.6438, 0.7677], ["O", 0.1206, 0.6563, 0.3184], ["Sc", 0.3178, 0.8179, 0.6188], ["Sc", 0.0921, 0.1556, 0.1058], ["Sc", 0.2778, 0.6329, 0.8521], ["Sc", 0.5289, 0.0035, 0.0779], ["O", 0.8828, 0.983, 0.9028], ["Sc", 0.7947, 0.5927, 0.4387], ["O", 0.7042, 0.4131, 0.1986], ["O", 0.5869, 0.6441, 0.0602], ["O", 0.2557, 0.8249, 0.2466], ["O", 0.3331, 0.6986, 0.0267], ["Al", 0.074, 0.4796, 0.7213], ["Al", 0.3648, 0.2082, 0.9222], ["O", 0.6299, 0.3923, 0.9126], ["Al", 0.7124, 0.3077, 0.3267], ["O", 0.6971, 0.9699, 0.1158], ["O", 0.3946, 0.3382, 0.8358], ["O", 0.0923, 0.9939, 0.7282], ["O", 0.0021, 0.8718, 0.2305], ["O", 0.2583, 0.9177, 0.459], ["O", 0.2767, 0.0998, 0.8527], ["O", 0.9245, 0.5222, 0.3114], ["O", 0.1501, 0.7395, 0.5521], ["O", 0.4785, 0.7498, 0.6743], ["Sc", 0.7465, 0.655, 0.9722], ["Sc", 0.7121, 0.8528, 0.5286], ["Sc", 0.5714, 0.53, 0.2024], ["Sc", 0.6529, 0.2669, 0.0355], ["O", 0.6637, 0.9423, 0.6946], ["O", 0.6469, 0.6474, 0.3195], ["Al", 0.7809, 0.0739, 0.2044], ["Sc", 0.6805, 0.8239, 0.2497], ["O", 0.4171, 0.9685, 0.6827], ["Al", 0.1486, 0.9252, 0.1942], ["O", 0.0114, 0.408, 0.5876], ["Al", 0.4826, 0.4397, 0.9202], ["O", 0.3926, 0.0918, 0.4505], ["O", 0.0258, 0.9619, 0.4601], ["O", 0.258, 0.4794, 0.208], ["Al", 0.0031, 0.6168, 0.9327], ["Sc", 0.9482, 0.6764, 0.2136], ["O", 0.2569, 0.2603, 0.0346], ["Al", 0.4601, 0.1786, 0.3364], ["O", 0.4815, 0.8868, 0.9333], ["O", 0.4572, 0.058, 0.235], ["Sc", 0.7051, 0.1306, 0.7123], ["O", 0.297, 0.2096, 0.627], ["O", 0.7459, 0.5582, 0.8138], ["O", 0.0516, 0.3259, 0.1301], ["O", 0.9702, 0.4543, 0.85], ["Sc", 0.5931, 0.6174, 0.7322], ["O", 0.5783, 0.2585, 0.4026], ["O", 0.6805, 0.6791, 0.5654], ["O", 0.1249, 0.9631, 0.0412], ["Sc", 0.8919, 0.4019, 0.1621], ["Sc", 0.8088, 0.8617, 0.7975], ["Al", 0.9216, 0.9072, 0.3607], ["O", 0.3581, 0.2906, 0.2839], ["O", 0.7641, 0.3092, 0.6686], ["O", 0.8342, 0.7761, 0.3861], ["Sc", 0.0664, 0.5216, 0.4443], ["O", 0.2325, 0.5388, 0.7027], ["O", 0.9127, 0.0867, 0.112], ["O", 0.7253, 0.4269, 0.4507], ["O", 0.1558, 0.5423, 0.9677], ["Sc", 0.6107, 0.3488, 0.5638]]}, "structure_after_r2scan": {"lattice_angstrom": [[11.184, -0.078, -0.271], [-0.078, 11.268, -0.188], [-0.271, -0.188, 10.82]], "sites_fractional": [["O", 0.8662, 0.2677, 0.3388], ["O", 0.9149, 0.8435, 0.6482], ["O", 0.9485, 0.6179, 0.5494], ["O", 0.4994, 0.46, 0.6248], ["Al", 0.3281, 0.3651, 0.1394], ["O", 0.0291, 0.1593, 0.5835], ["O", 0.2584, 0.7986, 0.7888], ["Al", 0.2096, 0.7748, 0.396], ["Sc", 0.4157, 0.9186, 0.3366], ["Al", 0.478, 0.7583, 0.0328], ["O", 0.0582, 0.7228, 0.0627], ["Al", 0.4141, 0.1028, 0.6111], ["Sc", 0.1998, 0.9441, 0.8696], ["O", 0.6502, 0.7601, 0.8448], ["Al", 0.9717, 0.0019, 0.6138], ["O", 0.5031, 0.8426, 0.1759], ["Al", 0.8787, 0.135, 0.9549], ["Sc", 0.5298, 0.681, 0.4531], ["Sc", 0.7938, 0.3885, 0.8379], ["Al", 0.5297, 0.8664, 0.7712], ["O", 0.1492, 0.3439, 0.782], ["O", 0.9011, 0.5504, 0.0607], ["O", 0.8143, 0.7647, 0.1264], ["O", 0.4756, 0.5244, 0.3571], ["Sc", 0.1387, 0.1722, 0.7432], ["Sc", 0.1753, 0.081, 0.4614], ["O", 0.7298, 0.1531, 0.8873], ["O", 0.5829, 0.863, 0.414], ["O", 0.8418, 0.3038, 0.0086], ["O", 0.4968, 0.166, 0.994], ["O", 0.0281, 0.1845, 0.9188], ["Al", 0.0237, 0.727, 0.6409], ["O", 0.2449, 0.4431, 0.4748], ["Sc", 0.2121, 0.6474, 0.137], ["Sc", 0.9031, 0.2869, 0.5267], ["O", 0.8908, 0.738, 0.904], ["Sc", 0.9387, 0.8756, 0.0402], ["Sc", 0.0833, 0.3659, 0.956], ["O", 0.5459, 0.1869, 0.6459], ["O", 0.8183, 0.0427, 0.5919], ["O", 0.6808, 0.1857, 0.198], ["O", 0.3634, 0.7401, 0.4338], ["O", 0.1581, 0.0795, 0.2703], ["O", 0.4568, 0.4203, 0.074], ["Al", 0.3387, 0.4501, 0.356], ["Sc", 0.3205, 0.3909, 0.6555], ["O", 0.7945, 0.9836, 0.3316], ["O", 0.4491, 0.5766, 0.85], ["O", 0.0617, 0.647, 0.778], ["O", 0.122, 0.6616, 0.311], ["Sc", 0.3186, 0.8189, 0.6169], ["Sc", 0.0953, 0.1608, 0.1109], ["Sc", 0.2701, 0.6342, 0.8518], ["Sc", 0.5295, 0.0075, 0.0745], ["O", 0.8802, 0.9774, 0.8978], ["Sc", 0.7971, 0.595, 0.4471], ["O", 0.7012, 0.4085, 0.196], ["O", 0.5892, 0.6497, 0.0651], ["O", 0.2549, 0.8345, 0.2437], ["O", 0.3332, 0.7014, 0.0272], ["Al", 0.0753, 0.4775, 0.7226], ["Al", 0.3619, 0.2126, 0.9257], ["O", 0.6273, 0.3914, 0.9123], ["Al", 0.7104, 0.3057, 0.3217], ["O", 0.6967, 0.965, 0.1098], ["O", 0.3894, 0.3332, 0.8318], ["O", 0.0907, 0.9907, 0.7311], ["O", 0.0076, 0.8753, 0.2299], ["O", 0.2535, 0.9239, 0.4666], ["O", 0.275, 0.0998, 0.8557], ["O", 0.9286, 0.5273, 0.3179], ["O", 0.1505, 0.7317, 0.5452], ["O", 0.4766, 0.7445, 0.6638], ["Sc", 0.7447, 0.6517, 0.972], ["Sc", 0.7306, 0.8765, 0.5258], ["Sc", 0.5732, 0.5298, 0.2022], ["Sc", 0.6547, 0.2642, 0.0303], ["O", 0.6574, 0.9331, 0.7001], ["O", 0.6577, 0.6519, 0.3154], ["Al", 0.7831, 0.0719, 0.202], ["Sc", 0.6838, 0.8225, 0.2405], ["O", 0.4189, 0.9658, 0.6852], ["Al", 0.1492, 0.9356, 0.1975], ["O", 0.0204, 0.4121, 0.5756], ["Al", 0.4808, 0.4403, 0.9139], ["O", 0.403, 0.0879, 0.4467], ["O", 0.0279, 0.9629, 0.4675], ["O", 0.2683, 0.4912, 0.2119], ["Al", 0.0024, 0.6156, 0.9341], ["Sc", 0.9496, 0.674, 0.2125], ["O", 0.2532, 0.2656, 0.0353], ["Al", 0.4548, 0.1806, 0.3322], ["O", 0.4795, 0.8832, 0.9306], ["O", 0.444, 0.0613, 0.2244], ["Sc", 0.7001, 0.1167, 0.7084], ["O", 0.2769, 0.1865, 0.614], ["O", 0.7379, 0.5503, 0.8072], ["O", 0.0549, 0.3282, 0.1403], ["O", 0.9658, 0.4607, 0.8436], ["Sc", 0.5851, 0.6109, 0.7266], ["O", 0.5819, 0.2565, 0.399], ["O", 0.6851, 0.6879, 0.5678], ["O", 0.1247, 0.9685, 0.0407], ["Sc", 0.8949, 0.396, 0.1762], ["Sc", 0.8032, 0.8487, 0.7936], ["Al", 0.926, 0.9059, 0.3585], ["O", 0.3657, 0.3023, 0.2854], ["O", 0.7744, 0.2897, 0.6699], ["O", 0.8445, 0.776, 0.3869], ["Sc", 0.0789, 0.5404, 0.4512], ["O", 0.2297, 0.5292, 0.7004], ["O", 0.9135, 0.0887, 0.114], ["O", 0.7404, 0.4177, 0.4617], ["O", 0.1552, 0.5392, 0.9742], ["Sc", 0.6144, 0.3413, 0.5679]]}, "run_times": ["r²SCAN and HSE06 on the channel's crystal in our DFT code (8 atoms): 26 s on 16 vCPUs (Intel Xeon).", "melt and quench of the insulator on the channel with PET-MAD, 10 runs (229 atoms): 673 to 4,716 s each on 16 vCPUs (AMD EPYC, Intel Xeon).", "r²SCAN relaxation of the stack in our DFT code, 10 runs (229 atoms): 93 to 217 s each on 16 vCPUs (AMD EPYC).", "melt, quench and vibrations of the glass with PET-MAD, on its energy's gradient, 6 runs (115 atoms): 2,485 to 3,586 s each on 4 vCPUs (AMD EPYC, Intel Xeon).", "r²SCAN relaxation of the glass in our DFT code, 6 runs (115 atoms): 96 to 172 s each on 16 vCPUs (AMD EPYC, Intel Xeon).", "levels of the glass in our DFT code, once with HSE06 and twice with dielectric-dependent PBE0, 6 runs (115 atoms): 283 to 730 s each on 16 vCPUs (AMD EPYC, Intel Xeon)."]}